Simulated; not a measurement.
{"formula": "Li3TaO4", "space_group": "C2/c", "property": "barrier to an ion's migration", "of": {"ion": "Li", "charge": 1, "mechanism": "vacancy", "path": "the easiest"}, "method": {"name": "r²SCAN in a supercell, on paths from nudged elastic bands in the learned potential PET-MAD", "program": "The DFT code, with UPET 0.3.1 and ASE 3.30 for the paths", "known_error": "For vacancies of singly charged cations in eleven crystals in our tests, plain r²SCAN missed measured barriers by 0.1 eV on average, and at worst by 0.3 eV."}, "notes": ["The barrier is the least energy, above the lowest form of one isolated vacancy, at which the hops that were found join into an endless path. The energy to make the vacancy, its binding to other defects, and zero-point motion are left out.", "The supercell has 64 atoms and repeats every 8.5 Å, with the crystal's lattice held. The vacancy is made by removing Li⁺, against a uniform background charge, so no polaron goes with it.", "The potential's own values, the neighbours at the saddle and the size corrections come from structures that the learned potential PET-MAD relaxed and DFT didn't. The potential was trained on r²SCAN, and has no notion of charge.", "Each energy has its own size correction, for the strain between the defect and its periodic copies, which the potential finds in a cell of 256 atoms.", "An element's sites are numbered in the order in which the structure lists them.", "Fixed settings of the search for hops, unless a run says otherwise: BFGS relaxes the defect's forms to 0.015 eV/Å or for 150 steps, whichever comes first. A band starts with 5 to 9 images between its ends, and has springs of 1 eV/Å² and the improved tangent. FIRE moves it to 0.3 eV/Å or for 25 steps, and then, with its top image climbing and looser limits for the others, to 0.04 eV/Å or for 80 steps. A band that passes a resting place is split there. A top image that hasn't settled is then moved on its own, by BFGS. A hop is given up if its ends relax to other places, if over 0.12 eV/Å is left on its top image, or if an atom jumps over 2.2 Å between images. In a larger cell BFGS relaxes each form and saddle to 0.01 eV/Å or for 110 steps, with a saddle kept from moving along its band. Any band still running 120 minutes into the search is stopped, and so is any relaxation at 180 minutes.", "Fixed settings of DFT's correction of a hop: it takes up to 10 quasi-Newton steps, which start from the potential's force constants and move no atom over 0.2 Å. They end once the next is predicted to change the energy by under 0.02 eV, or 0.06 after the last that is allowed, and that change is added. A saddle whose first forces reach 0.15 eV/Å (rms) is also tested by a step off it.", "The values leave out spin–orbit coupling.", "The remaining notes are on the crystal's structure and ground state.", "In a wide-gap oxide of Ti, V, Nb, Ta, Mo or W, the gap in r²SCAN is typically 0 to 15% below the measured edge of absorption, by our tests."], "caution": "Some of these results are doubtful; see the notes after them.", "values": {"barrier_eV": 0.48, "path_crosses_the_crystal": "along [101]", "hops_calculated_in_DFT": [{"between": "Li3 and Li1", "length_Å": 2.66, "direction": "along ⟨110⟩", "saddle_above_the_lowest_form_eV": 0.34}, {"between": "Li3 and Li2", "length_Å": 2.91, "direction": "along ⟨122⟩", "saddle_above_the_lowest_form_eV": 0.42}, {"between": "Li2 and Li1", "length_Å": 3.03, "saddle_above_the_lowest_form_eV": 0.48}, {"between": "Li2 and Li1", "length_Å": 3.06, "saddle_above_the_lowest_form_eV": 0.48}, {"between": "Li3 and Li1", "length_Å": 2.99, "saddle_above_the_lowest_form_eV": 0.5}], "energy_above_the_lowest_form_eV": {"Li3": 0.0, "Li2": 0.01, "Li1": 0.14}, "neighbours_of_the_moving_ion": {"at_the_limiting_saddle": "3 O at 1.80 to 1.96 Å, 1 more O at 2.34 Å and 2 Li at 2.36 Å", "nearest_other_atom_there": "Ta at 2.99 Å", "nearest_O_there_had_they_not_moved": "1.71 to 2.00 Å", "nearest_O_when_it_is_on_its_lattice_site": "4 at 2.04 Å"}, "size_correction_in_the_barrier_eV": -0.05, "by_the_learned_potential_alone": {"barrier_eV": 0.5, "energies_along_the_limiting_hop_without_size_correction_eV": [0.0, 0.15, 0.42, 0.54, 0.56, 0.38, 0.21], "limiting_hop_bows_by_Å": 0.6}}, "structure": {"cell": {"a": 8.481, "b": 8.495, "c": 9.28, "beta": 117.08}, "sites": [["Li", "8f", 0.0411, 0.1021, 0.1251], ["Li", "8f", 0.1809, 0.3767, 0.3636], ["Li", "8f", 0.1868, 0.1186, 0.8863], ["Ta", "8f", 0.0796, 0.3583, 0.6248], ["O", "8f", 0.0578, 0.3905, 0.1126], ["O", "8f", 0.0605, 0.1373, 0.6178], ["O", "8f", 0.1657, 0.3761, 0.8625], ["O", "8f", 0.1956, 0.1249, 0.3678]], "relaxed_in": "r²SCAN", "starting_structure": "a measured one from the Crystallography Open Database"}, "ground_state": {"method": "r²SCAN", "program": "dft", "energy_above_hull_meV_per_atom": 0, "magnetic_order": "none"}, "notes_on_the_results": {"notes": ["As the potential relaxes it, without DFT, the vacancy is lowest at Li3. It is as low at Li2 and 0.15 eV higher at Li1.", "For the lowest vacancy, the limiting saddle, the other forms and the other saddles, DFT's energy is that of a structure which the potential relaxed and DFT didn't, since DFT's forces on it were already small. The path also needs 1 other kind of hop, with a lower saddle, which this calculation left to the potential.", "On the potential's vacancy and saddle, r²SCAN found forces of 0.07 eV/Å (rms), so small that the energy to be gained by relaxing was only estimated.", "Joining hops into one network in all three directions takes 0.50 eV, by a calculation that rests partly on structures which only the potential relaxed.", "In the supercell the potential has 0.56 eV for the saddle that limits its own easiest path, and on the same structures, with no atom moved, a second potential, PET-OMat, has 0.53 eV.", "The search follows a limited number of forms and hops, and can miss a lower path. Of 20 candidate hops, 12 were followed to a saddle."]}, "run_times": {"this_property": ["The learned potential PET-MAD, relaxations and nudged elastic bands for a vacancy's hops (63 atoms, at least 12 paths, minima and saddles relaxed again with 255 atoms): 6.6 min on 16 vCPUs (AMD EPYC).", "The learned potential PET-MAD, finite-difference Hessian to precondition DFT's steps, 8 runs (63 atoms): 56 to 78 s each on 4 vCPUs (AMD EPYC), summing to 9.4 min.", "r²SCAN single point, 8 runs (63 atoms, 1 k-point, charged cell): 16 to 18 s each on 4 vCPUs (Intel Xeon), summing to 2.2 min.", "Together these used 2.5 vCPU-hours."]}}